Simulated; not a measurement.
{"formula": "Er2ZnS4", "space_group": "Pnma", "property": "band gap", "method": {"name": "HSE06, without phonons or spin–orbit coupling", "program": "our DFT code", "known_error": "In our tests on six semiconductors with 4f electrons in the core, HSE06's gap was narrower than the measured one, mostly an edge of absorption, by 0.35 eV on average and by up to 0.6."}, "notes": ["Real 4f levels can lie within the gap, and absorb light below it.", "The remaining notes are on the crystal's structure and ground state.", "Er is calculated as trivalent, with its 4f electrons held in the core, so their moment and levels are left out. Its PAW file is pslibrary's, regenerated with an added f projector that was set by agreement with VASP."], "caution": "The crystal's structure or ground state is in some doubt; see the notes after the results.", "structure": {"cell": {"a": 13.372, "b": 7.791, "c": 6.27}, "sites": [["Er", "4a", 0, 0, 0], ["Er", "4c", 0.2343, 0.25, 0.4956], ["Zn", "4c", 0.4083, 0.25, 0.9117], ["S", "4c", 0.0701, 0.25, 0.7434], ["S", "4c", 0.4098, 0.25, 0.2751], ["S", "8d", 0.1681, 0.5132, 0.2443]], "relaxed_in": "r²SCAN", "starting_structure": "a calculated one from the Materials Project"}, "values": {"band_gap_eV": 3.35, "gap_type": "direct", "valence_top_at": "Γ", "conduction_bottom_at": "Γ", "least_direct_gap_eV": 3.35}, "ground_state": {"method": "r²SCAN", "program": "our DFT code", "energy_above_hull_meV_per_atom": 13, "band_gap_eV": 2.76, "magnetic_order_without_4f_moments": "none"}, "notes_on_the_results": {"notes": ["The remaining notes are on the crystal's structure and ground state.", "Learned potentials relaxed some other structures of this formula and put them higher, and DFT didn't calculate them, so one may still be lower."]}, "run_times": {"this_property": ["Our DFT code, HSE06 single point with band energies (28 atoms, 18 k-points, bands at 5 k-points): 4.9 min on 32 vCPUs (AMD EPYC)."]}}